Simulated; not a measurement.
{"formula": "Ca2CoTeO6", "space_group": "P2_1/c", "property": "electronic permittivity and Born charges", "method": {"name": "HSE06 perturbation theory, with the ions held, on the structure from r²SCAN+U (U = 2.3 eV on Co), in its magnetic order and averaged over that order's domains", "program": "dft", "known_error": "In our tests of HSE06 on 15 magnetic insulators, beside four in which it gave no value or didn't finish, the electronic permittivity was typically 6% from the measured one, and no crystal's mean error was much over 10%, except in two compounds of Eu, whose values were 20 and 51% too high."}, "notes": ["The indices and the reflectance, at normal incidence, hold well below the gap and above the vibrations, and the polarisability is by Clausius and Mossotti's relation. A single permittivity is a mean over directions, and the single index and the reflectance follow from the mean electronic permittivity. The principal indices are listed lowest first, and the birefringence is their spread.", "Tensors have x along a and y in the plane of a and b, and a Born tensor is that of the atom at its site's listed position, with a row for each direction of the field. An element's sites are numbered in the structure's order.", "The structure's stability wasn't tested in HSE06.", "The values leave out spin–orbit coupling.", "The remaining notes are on the crystal's structure and ground state.", "In our tests on oxides, the gap in r²SCAN with a U missed measured ones by 0.5 eV on average, and was about as often too wide as too narrow.", "r²SCAN+U can choose the wrong magnetic order, or give one to a crystal that really has none."], "values": {"electronic_permittivity": 3.73, "refractive_index": 1.93, "principal_refractive_indices": [1.923, 1.934, 1.936], "birefringence": 0.013, "reflectance_below_the_gap": 0.101, "electronic_polarisability_Å3_per_formula_unit": 13.4, "electronic_permittivity_tensor": [[3.72, 0, 0.02], [0, 3.74, 0], [0.02, 0, 3.73]], "born_charges_e": [{"site": "Ca", "mean": 2.45, "tensor": [[2.48, 0.09, 0.06], [0.15, 2.46, 0.01], [-0.03, 0.08, 2.4]]}, {"site": "Co", "mean": 2.47, "tensor": [[2.37, 0.15, -0.15], [-0.14, 2.56, -0.02], [0.28, 0.03, 2.47]]}, {"site": "Te", "mean": 5.05, "tensor": [[5.03, 0.23, 0.34], [-0.14, 5.08, -0.04], [-0.24, -0.08, 5.05]]}, {"site": "O1", "mean": -2.07, "tensor": [[-2.31, 0.47, -0.1], [0.54, -2.17, 0.02], [-0.05, -0.01, -1.71]]}, {"site": "O2", "mean": -2.08, "tensor": [[-2.07, -0.54, -0.16], [-0.51, -2.44, -0.22], [-0.09, -0.19, -1.71]]}, {"site": "O3", "mean": -2.06, "tensor": [[-1.8, 0.07, 0.1], [0.14, -1.66, 0.09], [0.15, 0.07, -2.73]]}]}, "structure": {"cell": {"a": 5.45, "b": 5.613, "c": 9.418, "beta": 125.03}, "sites": [["Ca", "4e", 0.2348, 0.0548, 0.7487], ["Co", "2a", 0, 0, 0], ["Te", "2d", 0.5, 0, 0.5], ["O", "4e", 0.1676, 0.1914, 0.454], ["O", "4e", 0.2607, 0.7168, 0.4468], ["O", "4e", 0.3568, 0.0331, 0.2602]], "relaxed_in": "r²SCAN+U (U = 2.3 eV on Co)", "starting_structure": "a calculated one from the Materials Project"}, "ground_state": {"method": "r²SCAN+U", "program": "dft", "energy_above_hull_meV_per_atom": 0, "magnetic_order": "antiferromagnetic"}, "run_times": {"this_property": ["HSE06 single point, with its SCF unconverged (40 atoms, 12 k-points, spin-polarised): 4.8 min on 16 vCPUs (AMD EPYC).", "HSE06 single point (40 atoms, 12 k-points, spin-polarised): 38 min on 16 vCPUs (AMD EPYC).", "HSE06 DFPT permittivity and Born charges with their ground state, with its SCF unconverged (40 atoms, 12 k-points, spin-polarised): 2.3 min on 32 vCPUs (AMD EPYC).", "HSE06 DFPT permittivity and Born charges with their ground state (40 atoms, 12 k-points, spin-polarised): 43 min on 32 vCPUs (AMD EPYC).", "Together these used 35 vCPU-hours."]}}